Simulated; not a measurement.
{"formula": "C11H12N2O3S", "space_group": "P-1", "property": "effective masses", "method": {"name": "r²SCAN+rVV10 without spin–orbit coupling or phonons, as the bare bands' conductivity masses, averaged over each edge's carriers at 300 K", "program": "The DFT code and BoltzTraP2 26.3.1"}, "notes": ["A carrier's mass is the harmonic mean over directions.", "The distance to the next band is the least at one k-point, among the states within 0.1 eV of the edge.", "A density-of-states mass gives the effective density of states at 300 K, and can lie under the conductivity mass where a band isn't parabolic.", "Values are capped at 50 mₑ. A heavier mass is only rough, and the interpolation's noise can make it far too light.", "Coordinates of k are in the reciprocal axes of the conventional cell.", "The remaining notes are on the crystal's structure and ground state.", "In a crystal of molecules, the gap in r²SCAN+rVV10 was typically 35 to 45% narrower than by G₀W₀ in our tests."], "caution": "Some of these results are doubtful; see the notes after them.", "structure": {"cell": {"a": 6.784, "b": 8.139, "c": 10.279, "alpha": 101, "beta": 101.89, "gamma": 100.49}, "sites": [["C", "2i", -0.0092, 0.3732, 0.1342], ["C", "2i", 0.0625, 0.0724, 0.8288], ["C", "2i", 0.1627, 0.565, 0.3498], ["C", "2i", 0.1884, 0.4306, 0.4122], ["C", "2i", 0.2023, 0.8837, 0.3666], ["C", "2i", 0.2377, 0.7353, 0.4273], ["C", "2i", 0.2592, 0.8897, 0.2296], ["C", "2i", 0.2872, 0.4635, 0.5507], ["C", "2i", 0.335, 0.7665, 0.5651], ["C", "2i", 0.361, 0.6318, 0.6277], ["C", "2i", 0.4696, 0.5431, 0.8329], ["H", "2i", 0.0802, 0.6169, 0.9681], ["H", "2i", 0.1254, 0.6996, 0.826], ["H", "2i", 0.1172, 0.3074, 0.1304], ["H", "2i", 0.1324, 0.2983, 0.3543], ["H", "2i", 0.213, 0.0183, 0.9995], ["H", "2i", 0.2951, 1.003, 0.439], ["H", "2i", 0.3083, 0.3567, 0.5961], ["H", "2i", 0.3141, 0.468, 0.8239], ["H", "2i", 0.3637, 0.0603, 0.8795], ["H", "2i", 0.3884, 0.8974, 0.6266], ["H", "2i", 0.4396, 0.5436, 0.2067], ["H", "2i", 0.4563, 0.3934, 0.0604], ["O", "2i", 0.0663, 0.545, 0.2157], ["O", "2i", 0.4285, 0.8692, 0.2141], ["O", "2i", 0.4606, 0.6783, 0.7635], ["N", "2i", 0.1142, 0.9272, 0.1348], ["N", "2i", 0.2294, 0.0531, 0.9102], ["S", "2i", 0.0666, 0.0984, 0.6642]], "relaxed_in": "r²SCAN+rVV10", "starting_structure": "a measured one from the Crystallography Open Database"}, "values": {"electron_mass_mₑ": 6.0, "electron_masses_by_direction_mₑ": {"at 14° from a": 2.8, "at 14° from c": 11, "at 14° from the normal to the ac plane": 21}, "electron_density_of_states_mass_mₑ": 7.5, "effective_density_of_conduction_states_at_300_K_per_cm3": 5.2e+20, "conduction_bottom_at": "near k = (0.34, −0.09, 0.02)", "distance_to_the_next_conduction_band_eV": 0.01, "hole_mass_mₑ": 32, "hole_masses_by_direction_mₑ": {"along a": 13, "at 20° from b": "over 50", "at 18° from the normal to the ab plane": "over 50"}, "hole_density_of_states_mass_mₑ": 15, "effective_density_of_valence_states_at_300_K_per_cm3": 1.4e+21, "valence_top_at": "near k = (0.1, 0.21, −0.15)", "distance_to_the_next_valence_band_eV": 0.1}, "ground_state": {"method": "r²SCAN+rVV10", "program": "dft", "energy_above_hull_meV_per_atom": 222, "magnetic_order": "none"}, "notes_on_the_results": {"notes": ["Holes, whose edge lies at a point near k = (0.1, 0.21, −0.15): 13.0 mₑ along a, 110 at 20° from b and 170 at 18° from the normal to the ab plane, with a harmonic mean of 32.5. Their density-of-states mass, with all bands and valleys, is 14.8 mₑ. At the edge's own wavevector, the next band lies 0.23 eV lower. Among the states within 0.1 eV of the edge, that vertical distance falls to about 0.10 eV.", "HSE06 puts the valence top at Γ, so the holes' masses may differ from these.", "The remaining notes are on the crystal's structure and ground state.", "Its volume ends 5% smaller than in the measured structure from which it began. The calculation leaves out thermal and zero-point expansion."], "on_the_method": {"known_error": "We have no test on crystals of molecules or on bands as narrow as its electrons' and holes', whose masses depend strongly on the functional, and whose real carriers often hop as small polarons."}}, "run_times": {"this_property": ["r²SCAN+rVV10 single point with band energies, 6 runs (58 atoms, 24 k-points): from 11 s (bands at 2 k-points) to 47 s (bands at 320 k-points) on 16 vCPUs, summing to 2.7 min.", "BoltzTraP2, band interpolation and Boltzmann transport (58 atoms, 4 bands, 486 irreducible k-points): 5 s on 4 vCPUs (AMD EPYC).", "Together these used 43 vCPU-minutes."]}}